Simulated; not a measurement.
{"material": "amorphous SiO₂/largely crystalline HfO₂ with an oxide layer of Ga", "family": "dipole layers between amorphous silica and largely crystalline hafnia", "design": {"dopant": "Ga", "codopant": null, "share": 50}, "added_cations_1e14_per_cm2": {"Ga": 7.26}, "method": "Learned potentials made this structure. NEP89 quenched the two films, and PET-MAD relaxed them, and then, with every mass set to 25 u, melted the middle of the stack at 5000 K, held it at 3200 K for 4.5 ps, cooled it to 1400 K in 9 ps and then to 100 K, and relaxed it. r²SCAN at 500 eV (PAW, Γ point, dipole correction) then relaxed it for up to 12 steps, towards 0.12 eV/Å. Atoms tagged 0 stayed where the potentials put them, and those tagged 2 moved as one body. The undoped stacks' and crystalline oxides' values were calculated beforehand in the DFT code, with the same PAW files. A threshold shift is the vacuum step of a blank, which is the same stack with a layer of HfO₂, less this stack's.", "check_against_measurements": "This method missed its check: for six elements, differences between mean shifts were 0.32 V off, where 0.25 was allowed and predicting no change gives 0.44. That supports a large change's direction, and not its size. The other quantities are unchecked. No measured shift was compared for Ga.", "limits": "There is no silicon channel, gate metal or fixed charge, and the layer was put at the interface by hand. The potentials have no explicit long-range electrostatics. PET-MAD's energies favour large dipoles more than r²SCAN's do, so it probably exaggerates differences between layers. The slab's free faces can set its gap. The melt's height is fixed by an assumed volume for each oxide, which the added thickness mostly repeats.", "note": "This is one small glass. Its step scatters from glass to glass by 0.6 to 1.2 V, depending on the layer, so only the mean of many is a prediction. A state's shares are as the DFT code divides it among the atoms, and another division would give other shares.", "zero_of_the_shifts": "The blank only adds HfO₂ to HfO₂, which should shift nothing, yet its vacuum step lies 0.26 ± 0.05 V from that of the stack with no layer, for an unknown cause. So the zero of these shifts is unsure by about that much, and those from the blank were mostly more negative than the measured ones.", "threshold_shift_of_all_cells_V": {"mean": 0.137, "standard_error": 0.067, "cells": 128, "mean_from_the_stack_with_no_layer": 0.402}, "r2SCAN": {"vacuum_step_hafnia_less_silica_eV": -2.203, "slab_gap_eV": 3.374, "highest_filled_state_shares": {"O": 0.95, "Si": 0.03, "Hf": 0.0, "Ga": 0.01}, "lowest_empty_state_shares": {"O": 0.55, "Si": 0.03, "Hf": 0.07, "Ga": 0.35}, "threshold_shift_V": 0.659, "largest_force_left_eV_per_angstrom": 0.058, "dopants": {"Ga": {"effective_coordination_number": 3.98, "oxygen_bond_angstrom": 1.862, "share_of_its_oxygens_on_Si": 0.5, "share_of_its_oxygens_on_Hf": 0.5}}, "Si_O_Si_bridges": 40, "oxygens_on_one_Si": 16, "O_O_bonds": 0}, "structure_from_the_learned_potentials": {"cell_angstrom": [10.5, 10.5, 29.0], "elements": "O Si Si Si O O O Si O O O O O O O Si O O Si Si O O Si O O Si O O Si O Si O Si O Si O O O Si O O O O O Si Si O O O Si O O O O Si O O Si O O O O O Si O Si O Si Si Si O O O O O Hf O Hf O O Hf Hf Hf Hf Hf O O O Hf O O O O Hf O Hf O O O O O O O O O O O O O Hf O Hf Hf O Hf Hf O O O O Hf Hf O O O Hf O O Hf O Hf Hf Hf O O O Hf O O O O Hf O O O Ga Ga O Ga Ga Ga O Ga O O O O O O Ga Ga O O O", "tags": "11101010011010101100010010001110100001111110111101101010100001010011101011112111111121212122222122121222122212212221111121112221112222112212212111111111111111111111", "positions_angstrom": [[0.895, 10.334, 12.784], [6.361, 8.677, 10.664], [1.639, 9.113, 12.033], [6.634, 8.382, 7.678], [4.146, 4.17, 15.444], [3.826, 2.789, 8.993], [7.406, 8.931, 11.949], [9.465, 2.589, 8.446], [0.504, 2.255, 7.982], [1.402, 5.063, 13.041], [0.871, 8.605, 10.67], [0.215, 10.23, 7.94], [5.919, 7.064, 10.655], [9.564, 5.928, 6.259], [5.373, 9.926, 10.956], [0.152, 10.073, 6.304], [10.462, 2.245, 12.238], [7.423, 5.059, 11.406], [8.408, 1.641, 6.01], [4.251, 2.934, 7.454], [5.741, 6.997, 7.68], [4.777, 0.276, 13.39], [5.97, 5.375, 7.601], [7.142, 5.053, 6.538], [6.297, 5.074, 14.234], [5.689, 0.572, 6.272], [8.088, 7.968, 7.135], [10.138, 7.206, 8.569], [10.212, 1.327, 10.968], [1.734, 8.009, 13.188], [6.093, 5.384, 10.543], [8.391, 1.663, 7.644], [3.747, 3.213, 10.573], [6.766, 9.087, 9.121], [2.854, 0.858, 6.317], [1.548, 0.157, 5.645], [4.211, 0.313, 5.602], [1.072, 0.917, 10.168], [0.176, 7.249, 10.098], [10.389, 2.045, 17.906], [4.791, 4.456, 10.951], [8.918, 6.21, 13.252], [2.225, 3.707, 10.918], [4.683, 4.481, 7.154], [3.047, 3.93, 16.562], [4.879, 10.242, 14.906], [10.015, 4.575, 11.378], [9.28, 2.218, 9.98], [3.076, 2.492, 6.392], [4.876, 5.495, 14.791], [1.282, 6.095, 10.442], [6.43, 4.784, 9.037], [9.258, 7.014, 10.864], [9.149, 4.119, 8.05], [8.89, 5.7, 11.737], [2.651, 0.53, 7.927], [3.027, 9.793, 11.585], [9.586, 7.378, 7.036], [9.504, 0.503, 5.611], [8.792, 3.213, 5.611], [6.974, 1.133, 5.421], [4.104, 1.815, 11.371], [6.045, 9.573, 6.766], [4.288, 0.253, 11.82], [5.433, 1.809, 7.308], [8.686, 4.574, 6.556], [9.275, 0.031, 11.301], [8.398, 10.057, 12.542], [1.15, 4.819, 11.478], [1.196, 0.878, 8.561], [7.829, 1.023, 13.275], [10.424, 8.464, 6.139], [8.411, 2.314, 19.855], [4.757, 10.158, 19.582], [4.663, 2.357, 19.895], [8.302, 6.187, 18.151], [10.044, 0.988, 21.764], [3.015, 3.676, 19.513], [4.799, 7.615, 19.847], [8.374, 4.821, 19.668], [4.82, 1.11, 18.038], [10.108, 3.574, 19.435], [9.899, 8.872, 19.423], [6.497, 9.043, 19.471], [6.544, 4.767, 23.152], [1.362, 2.493, 19.979], [4.795, 8.719, 23.517], [6.496, 5.195, 17.976], [4.795, 7.351, 22.047], [8.012, 6.641, 15.997], [3.04, 3.516, 21.567], [6.544, 6.234, 21.758], [10.047, 3.516, 21.57], [10.043, 4.765, 23.155], [3.042, 0.987, 21.761], [8.205, 0.998, 18.255], [4.791, 3.469, 23.517], [1.296, 8.715, 23.518], [8.236, 10.078, 19.806], [10.043, 6.235, 21.762], [3.003, 7.9, 17.833], [1.296, 3.468, 23.529], [1.293, 0.658, 23.579], [8.294, 0.662, 23.578], [3.918, 6.196, 13.751], [8.29, 5.913, 23.576], [6.551, 3.514, 21.569], [4.795, 0.66, 23.571], [4.7, 4.908, 19.663], [4.794, 2.1, 22.046], [6.551, 8.764, 21.564], [10.162, 3.1, 16.169], [1.293, 7.35, 22.044], [1.293, 5.912, 23.576], [8.294, 7.352, 22.044], [1.378, 6.504, 18.032], [9.703, 10.085, 17.779], [3.128, 5.229, 17.631], [8.93, 3.781, 14.655], [1.079, 10.068, 19.536], [10.044, 10.012, 23.15], [2.942, 9.199, 19.478], [1.214, 4.9, 19.241], [1.529, 3.77, 16.079], [3.046, 6.236, 21.762], [6.546, 10.015, 23.148], [10.046, 8.764, 21.563], [6.533, 7.742, 17.866], [6.518, 3.776, 19.476], [6.559, 10.37, 17.885], [1.293, 2.103, 22.053], [8.296, 2.104, 22.051], [3.043, 10.012, 23.148], [8.299, 3.47, 23.528], [3.431, 2.78, 17.648], [5.096, 6.591, 16.057], [3.043, 4.764, 23.153], [6.548, 0.986, 21.759], [9.603, 4.582, 17.481], [4.796, 5.912, 23.579], [8.297, 8.718, 23.52], [4.855, 6.367, 18.232], [3.043, 8.764, 21.562], [2.877, 0.204, 17.988], [10.058, 7.325, 17.978], [0.98, 0.38, 17.787], [6.551, 7.78, 15.987], [9.069, 9.602, 14.05], [7.837, 0.245, 15.075], [8.022, 5.436, 14.569], [2.124, 6.425, 13.941], [6.506, 2.38, 18.096], [0.362, 10.332, 14.472], [1.234, 9.895, 16.022], [8.224, 7.522, 19.826], [1.388, 7.566, 19.823], [4.867, 0.903, 15.99], [1.704, 6.853, 15.803], [10.432, 1.591, 14.818], [9.254, 2.373, 13.51], [2.48, 8.516, 16.034], [3.949, 8.982, 15.168], [8.296, 1.484, 16.248], [6.447, 9.464, 15.108]]}, "structure_after_r2SCAN": {"cell_angstrom": [10.5, 10.5, 29.0], "elements": "O Si Si Si O O O Si O O O O O O O Si O O Si Si O O Si O O Si O O Si O Si O Si O Si O O O Si O O O O O Si Si O O O Si O O O O Si O O Si O O O O O Si O Si O Si Si Si O O O O O Hf O Hf O O Hf Hf Hf Hf Hf O O O Hf O O O O Hf O Hf O O O O O O O O O O O O O Hf O Hf Hf O Hf Hf O O O O Hf Hf O O O Hf O O Hf O Hf Hf Hf O O O Hf O O O O Hf O O O Ga Ga O Ga Ga Ga O Ga O O O O O O Ga Ga O O O", "tags": "11101010011010101100010010001110100001111110111101101010100001010011101011112111111121212122222122121222122212212221111121112221112222112212212111111111111111111111", "positions_angstrom": [[0.852, 10.263, 12.787], [6.276, 8.597, 10.611], [1.552, 9.004, 12.058], [6.634, 8.382, 7.678], [3.869, 3.901, 15.348], [3.826, 2.789, 8.993], [7.331, 8.785, 11.876], [9.465, 2.589, 8.446], [0.504, 2.255, 7.982], [1.205, 4.896, 13.005], [0.791, 8.508, 10.704], [0.215, 10.23, 7.94], [5.814, 6.995, 10.612], [9.564, 5.928, 6.259], [5.288, 9.833, 10.934], [0.152, 10.073, 6.304], [10.341, 2.144, 12.252], [7.325, 4.989, 11.422], [8.408, 1.641, 6.01], [4.251, 2.934, 7.454], [5.741, 6.997, 7.68], [4.652, 0.082, 13.39], [5.97, 5.375, 7.601], [7.142, 5.053, 6.538], [6.05, 4.854, 14.139], [5.689, 0.572, 6.272], [8.088, 7.968, 7.135], [10.138, 7.206, 8.569], [10.163, 1.242, 10.95], [1.546, 7.915, 13.25], [6.017, 5.32, 10.536], [8.391, 1.663, 7.644], [3.697, 3.126, 10.578], [6.766, 9.087, 9.121], [2.854, 0.858, 6.317], [1.548, 0.157, 5.645], [4.211, 0.313, 5.602], [1.049, 0.871, 10.173], [0.114, 7.161, 10.107], [10.126, 1.721, 17.853], [4.74, 4.366, 10.954], [8.841, 5.967, 13.271], [2.165, 3.604, 10.901], [4.683, 4.481, 7.154], [2.786, 3.629, 16.482], [4.693, 9.971, 14.879], [9.918, 4.451, 11.26], [9.258, 2.152, 9.962], [3.076, 2.492, 6.392], [4.617, 5.23, 14.714], [1.217, 6.002, 10.446], [6.43, 4.784, 9.037], [9.202, 6.901, 10.881], [9.149, 4.119, 8.05], [8.82, 5.565, 11.718], [2.651, 0.53, 7.927], [2.96, 9.625, 11.598], [9.586, 7.378, 7.036], [9.504, 0.503, 5.611], [8.792, 3.213, 5.611], [6.974, 1.133, 5.421], [4.014, 1.699, 11.366], [6.045, 9.573, 6.766], [4.193, 0.129, 11.809], [5.433, 1.809, 7.308], [8.686, 4.574, 6.556], [9.227, -0.072, 11.257], [8.321, 9.899, 12.453], [1.047, 4.687, 11.424], [1.196, 0.878, 8.561], [7.683, 0.802, 13.215], [10.424, 8.464, 6.139], [8.138, 1.942, 19.807], [4.469, 9.796, 19.564], [4.361, 1.992, 19.851], [8.015, 5.828, 18.101], [9.746, 0.597, 21.714], [2.715, 3.314, 19.457], [4.514, 7.244, 19.809], [8.08, 4.461, 19.634], [4.532, 0.766, 18.015], [9.82, 3.22, 19.389], [9.602, 8.509, 19.371], [6.2, 8.684, 19.433], [6.246, 4.376, 23.102], [1.068, 2.129, 19.935], [4.497, 8.328, 23.467], [6.208, 4.852, 17.949], [4.497, 6.96, 21.997], [7.728, 6.326, 15.956], [2.741, 3.125, 21.517], [6.245, 5.843, 21.708], [9.749, 3.125, 21.52], [9.745, 4.374, 23.105], [2.744, 0.596, 21.711], [7.905, 0.635, 18.207], [4.493, 3.078, 23.467], [0.998, 8.324, 23.468], [7.948, 9.709, 19.762], [9.745, 5.844, 21.712], [2.736, 7.594, 17.789], [0.998, 3.078, 23.479], [0.995, 0.267, 23.529], [7.995, 0.271, 23.528], [3.682, 5.993, 13.696], [7.992, 5.522, 23.526], [6.253, 3.123, 21.519], [4.497, 0.269, 23.521], [4.389, 4.547, 19.605], [4.496, 1.71, 21.996], [6.253, 8.373, 21.514], [9.884, 2.801, 16.136], [0.995, 6.959, 21.994], [0.994, 5.521, 23.526], [7.996, 6.961, 21.994], [1.098, 6.174, 17.957], [9.425, 9.739, 17.74], [2.854, 4.924, 17.548], [8.654, 3.509, 14.63], [0.782, 9.698, 19.505], [9.746, 9.621, 23.1], [2.656, 8.852, 19.45], [0.939, 4.538, 19.156], [1.253, 3.472, 16.039], [2.747, 5.845, 21.712], [6.248, 9.624, 23.098], [9.748, 8.374, 21.513], [6.241, 7.408, 17.818], [6.222, 3.43, 19.434], [6.258, 10.022, 17.866], [0.995, 1.712, 22.003], [7.998, 1.714, 22.001], [2.745, 9.621, 23.098], [8.001, 3.079, 23.478], [3.186, 2.48, 17.572], [4.828, 6.282, 16.016], [2.744, 4.373, 23.103], [6.249, 0.595, 21.709], [9.304, 4.249, 17.46], [4.497, 5.521, 23.529], [7.999, 8.328, 23.47], [4.57, 6.02, 18.179], [2.745, 8.373, 21.512], [2.59, -0.103, 18.002], [9.77, 6.975, 17.932], [0.692, 0.057, 17.773], [6.276, 7.476, 15.946], [8.951, 9.375, 13.948], [7.672, -0.061, 14.974], [7.787, 5.182, 14.472], [1.894, 6.26, 13.908], [6.226, 2.037, 18.067], [0.22, 10.091, 14.428], [1.01, 9.628, 16.007], [7.928, 7.151, 19.783], [1.118, 7.193, 19.766], [4.609, 0.602, 15.987], [1.453, 6.603, 15.764], [10.178, 1.317, 14.794], [9.066, 2.153, 13.459], [2.263, 8.256, 16.004], [3.753, 8.713, 15.146], [8.024, 1.144, 16.218], [6.253, 9.181, 15.075]]}, "run_times": ["melt and quench of 2 cells with the learned potential PET-MAD, 64 runs (164 atoms): 2,658 to 6,344 s each on 4 vCPUs (AMD EPYC, Intel Xeon).", "r²SCAN relaxation, 128 runs (164 atoms): 89 to 1,094 s each on 16 vCPUs (AMD EPYC, Intel Xeon).", "HSE06 single point, 4 runs (164 atoms): 358 to 728 s each on 16 vCPUs (AMD EPYC, Intel Xeon)."]}